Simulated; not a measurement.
{"material": "amorphous SiO₂/largely crystalline HfO₂ with an oxide layer of 50% Al and 50% Ta", "family": "dipole layers between amorphous silica and largely crystalline hafnia", "design": {"dopant": "Ta", "codopant": "Al", "share": 50}, "added_cations_1e14_per_cm2": {"Al": 3.63, "Ta": 3.63}, "method": "Learned potentials made this structure. NEP89 quenched the two films, and PET-MAD relaxed them, and then, with every mass set to 25 u, melted the middle of the stack at 5000 K, held it at 3200 K for 4.5 ps, cooled it to 1400 K in 9 ps and then to 100 K, and relaxed it. r²SCAN at 500 eV (PAW, Γ point, dipole correction) then relaxed it for up to 12 steps, towards 0.12 eV/Å. Atoms tagged 0 stayed where the potentials put them, and those tagged 2 moved as one body. The undoped stacks' and crystalline oxides' values were calculated beforehand in the DFT code, with the same PAW files. A threshold shift is the vacuum step of a blank, which is the same stack with a layer of HfO₂, less this stack's.", "check_against_measurements": "This method missed its check: for six elements, differences between mean shifts were 0.32 V off, where 0.25 was allowed and predicting no change gives 0.44. That supports a large change's direction, and not its size. The other quantities are unchecked. Measured with Al alone, in other stacks: +40 mV for each 10¹⁴/cm² (Suarez-Segovia et al., IEEE Electron Device Letters), and +0.12 V for 0.56 nm of its oxide (Zheng et al., IEEE Transactions on Electron Devices, 2022).", "limits": "There is no silicon channel, gate metal or fixed charge, and the layer was put at the interface by hand. The potentials have no explicit long-range electrostatics. PET-MAD's energies favour large dipoles more than r²SCAN's do, so it probably exaggerates differences between layers. The slab's free faces can set its gap. The melt's height is fixed by an assumed volume for each oxide, which the added thickness mostly repeats.", "note": "This is one small glass. Its step scatters from glass to glass by 0.6 to 1.2 V, depending on the layer, so only the mean of many is a prediction. A state's shares are as the DFT code divides it among the atoms, and another division would give other shares.", "zero_of_the_shifts": "The blank only adds HfO₂ to HfO₂, which should shift nothing, yet its vacuum step lies 0.26 ± 0.05 V from that of the stack with no layer, for an unknown cause. So the zero of these shifts is unsure by about that much, and those from the blank were mostly more negative than the measured ones.", "threshold_shift_of_all_cells_V": {"mean": 0.101, "standard_error": 0.066, "cells": 125, "mean_from_the_stack_with_no_layer": 0.368}, "r2SCAN": {"vacuum_step_hafnia_less_silica_eV": -1.786, "slab_gap_eV": 3.904, "highest_filled_state_shares": {"O": 0.95, "Si": 0.03, "Hf": 0.0, "Al": 0.01, "Ta": 0.0}, "lowest_empty_state_shares": {"O": 0.37, "Si": 0.0, "Hf": 0.07, "Al": 0.0, "Ta": 0.55}, "threshold_shift_V": 0.358, "largest_force_left_eV_per_angstrom": 0.095, "dopants": {"Al": {"effective_coordination_number": 4.72, "oxygen_bond_angstrom": 1.845, "share_of_its_oxygens_on_Si": 0.21, "share_of_its_oxygens_on_Hf": 0.79}, "Ta": {"effective_coordination_number": 4.15, "oxygen_bond_angstrom": 1.88, "share_of_its_oxygens_on_Si": 0.25, "share_of_its_oxygens_on_Hf": 0.62}}, "Si_O_Si_bridges": 42, "oxygens_on_one_Si": 12, "O_O_bonds": 0}, "structure_from_the_learned_potentials": {"cell_angstrom": [10.5, 10.5, 29.0], "elements": "O Si Si Si O O O Si O O O Si Si O Si O Si Si Si O Si O O Si O O O Si Si O O O O O Si O O Si O O Si O O O O Si O O Si O O O O Si O Si O O O Si Si O O Si O O O O O O O O O O O O O O O Hf O O O Hf O O O Hf O O Hf O Hf O O O O Hf O O O Hf O O Hf O O Hf Hf Hf O O O Hf O Hf O O O O O Hf Hf Hf Hf O O O Hf Hf O O Hf O O O Hf Hf Hf O Hf O O O Al Al Ta O O O O O O Ta O O Al O Al Ta O O O O O Ta O O", "tags": "001111000001101110010001101001100011101001111100110101001111100011011110122121111112121212212111211222211221211221212212121221111222122211212221111111111111111111111111", "positions_angstrom": [[3.377, 3.662, 5.83], [4.443, 4.417, 6.813], [7.208, 6.646, 8.954], [4.056, 1.48, 11.634], [7.371, 7.4, 12.314], [4.048, 6.582, 12.734], [4.053, 10.207, 8.278], [3.452, 9.07, 7.275], [10.32, 10.194, 5.643], [0.429, 7.787, 6.926], [9.6, 4.135, 7.141], [6.474, 8.685, 11.795], [5.148, 9.942, 9.514], [0.727, 4.237, 5.186], [1.408, 3.209, 15.974], [4.865, 0.615, 10.557], [0.718, 8.065, 11.082], [1.226, 7.245, 8.275], [0.24, 4.218, 8.26], [1.714, 6.963, 11.62], [5.361, 7.169, 6.758], [0.87, 9.965, 8.098], [9.397, 2.346, 5.152], [8.942, 6.833, 12.288], [0.71, 1.174, 10.098], [4.699, 8.564, 6.371], [9.127, 10.389, 9.354], [9.644, 3.925, 5.554], [10.428, 0.563, 8.773], [1.469, 9.461, 11.199], [9.837, 8.136, 11.908], [4.219, 6.012, 6.691], [7.773, 5.666, 7.785], [6.551, 6.678, 5.766], [1.25, 0.511, 11.485], [5.5, 3.608, 10.54], [10.305, 3.743, 9.702], [0.819, 9.331, 6.598], [5.044, 1.469, 12.968], [2.749, 7.837, 8.113], [1.814, 3.294, 6.032], [8.124, 7.92, 9.383], [2.674, 0.848, 12.208], [1.683, 10.018, 16.596], [6.638, 4.695, 12.702], [2.762, 5.835, 12.068], [6.019, 4.172, 6.421], [0.948, 5.666, 8.371], [7.869, 9.508, 9.659], [6.606, 10.072, 8.809], [9.992, 1.498, 7.52], [9.002, 5.851, 16.957], [1.41, 1.772, 5.622], [4.015, 3.897, 9.973], [2.364, 9.515, 6.147], [7.235, 5.285, 6.276], [1.955, 4.98, 13.158], [3.322, 2.628, 10.714], [0.438, 7.817, 9.538], [9.488, 4.124, 11.039], [6.738, 4.43, 11.102], [4.112, 3.984, 8.338], [5.928, 7.349, 8.286], [10.37, 1.303, 5.938], [6.723, 5.794, 10.222], [10.2, 3.635, 12.363], [1.483, 3.366, 7.63], [7.548, 9.754, 11.244], [5.35, 8.623, 10.568], [8.014, 3.488, 10.828], [3.292, 5.171, 10.66], [8.346, 4.826, 5.159], [6.64, 7.641, 17.381], [3.361, 5.365, 22.03], [10.36, 0.114, 22.027], [9.599, 4.235, 18.93], [6.86, 7.893, 21.84], [2.962, 7.642, 15.19], [3.113, 1.83, 17.974], [3.31, 8.071, 19.699], [10.408, 0.45, 18.394], [1.662, 1.354, 20.058], [5.07, 6.739, 20.249], [10.361, 3.891, 23.416], [0.483, 8.9, 14.62], [8.609, 2.598, 23.787], [7.383, 6.467, 19.311], [1.61, 1.228, 22.31], [9.806, 7.153, 19.25], [5.11, 7.85, 23.796], [3.361, 3.89, 23.413], [6.082, 6.512, 14.878], [5.112, 1.227, 22.31], [1.548, 3.905, 19.58], [1.542, 9.2, 19.506], [8.046, 9.203, 20.009], [3.359, 2.639, 21.826], [6.788, 0.458, 19.777], [4.457, 4.134, 18.723], [1.614, 5.038, 23.847], [3.36, 0.112, 22.024], [8.61, 6.483, 22.327], [1.61, 2.597, 23.781], [6.727, 0.064, 17.8], [0.613, 5.659, 18.868], [8.611, 10.294, 23.844], [10.361, 5.367, 22.034], [5.602, 5.902, 18.351], [10.36, 9.147, 23.422], [8.597, 0.345, 16.937], [9.536, 6.103, 13.598], [5.11, 2.596, 23.782], [10.353, 2.643, 21.829], [9.147, 3.917, 16.74], [5.111, 5.037, 23.846], [10.022, 9.135, 19.5], [10.352, 7.894, 21.841], [8.608, 7.851, 23.802], [3.547, 9.709, 18.345], [6.859, 2.641, 21.827], [7.365, 0.339, 15.126], [8.61, 1.231, 22.312], [4.415, 3.233, 16.728], [5.113, 6.479, 22.324], [6.862, 3.89, 23.415], [8.612, 1.348, 20.207], [5.991, 4.63, 16.806], [1.828, 1.878, 15.102], [5.26, 9.121, 17.495], [3.361, 9.146, 23.419], [6.862, 5.366, 22.032], [1.612, 10.293, 23.841], [10.316, 2.388, 19.372], [5.109, 10.293, 23.842], [1.608, 7.851, 23.794], [8.612, 5.039, 23.848], [4.715, 7.655, 14.193], [3.244, 2.822, 19.706], [6.861, 9.145, 23.422], [5.11, 1.436, 20.19], [1.611, 6.48, 22.324], [6.861, 0.113, 22.027], [3.358, 7.891, 21.839], [1.898, 6.602, 20.114], [6.708, 7.928, 20.097], [8.407, 7.195, 17.898], [1.485, 8.213, 16.067], [5.532, 9.18, 19.686], [0.487, 2.89, 17.278], [9.798, 0.943, 15.422], [4.154, 7.271, 17.952], [2.689, 4.086, 16.334], [1.159, 6.817, 17.253], [6.415, 4.66, 14.604], [0.295, 0.67, 12.819], [9.223, 5.753, 11.074], [2.046, 0.243, 18.434], [5.664, 9.186, 13.136], [0.249, 4.782, 13.547], [5.648, 0.444, 14.538], [4.862, 3.74, 14.732], [4.905, 9.384, 15.484], [9.168, 8.886, 17.538], [8.487, 2.176, 17.659], [7.907, 3.696, 15.174], [0.756, 0.369, 14.613], [0.235, 4.077, 15.197], [4.997, 1.462, 15.909]]}, "structure_after_r2SCAN": {"cell_angstrom": [10.5, 10.5, 29.0], "elements": "O Si Si Si O O O Si O O O Si Si O Si O Si Si Si O Si O O Si O O O Si Si O O O O O Si O O Si O O Si O O O O Si O O Si O O O O Si O Si O O O Si Si O O Si O O O O O O O O O O O O O O O Hf O O O Hf O O O Hf O O Hf O Hf O O O O Hf O O O Hf O O Hf O O Hf Hf Hf O O O Hf O Hf O O O O O Hf Hf Hf Hf O O O Hf Hf O O Hf O O O Hf Hf Hf O Hf O O O Al Al Ta O O O O O O Ta O O Al O Al Ta O O O O O Ta O O", "tags": "001111000001101110010001101001100011101001111100110101001111100011011110122121111112121212212111211222211221211221212212121221111222122211212221111111111111111111111111", "positions_angstrom": [[3.377, 3.662, 5.83], [4.443, 4.417, 6.813], [7.198, 6.648, 8.95], [3.982, 1.565, 11.521], [7.26, 7.486, 12.269], [3.889, 6.596, 12.673], [4.053, 10.207, 8.278], [3.452, 9.07, 7.275], [10.32, 10.194, 5.643], [0.429, 7.787, 6.926], [9.6, 4.135, 7.141], [6.387, 8.784, 11.773], [5.149, 10.018, 9.489], [0.727, 4.237, 5.186], [1.043, 3.374, 15.923], [4.88, 0.737, 10.486], [0.622, 8.097, 11.062], [1.226, 7.245, 8.275], [0.24, 4.218, 8.26], [1.522, 6.954, 11.675], [5.361, 7.169, 6.758], [0.87, 9.965, 8.098], [9.397, 2.346, 5.152], [8.821, 6.916, 12.213], [0.7, 1.186, 10.084], [4.699, 8.564, 6.371], [9.135, 10.372, 9.354], [9.644, 3.925, 5.554], [10.428, 0.563, 8.773], [1.421, 9.461, 11.224], [9.703, 8.214, 11.803], [4.219, 6.012, 6.691], [7.773, 5.666, 7.785], [6.551, 6.678, 5.766], [1.214, 0.522, 11.477], [5.319, 3.672, 10.642], [10.217, 3.771, 9.687], [0.819, 9.331, 6.598], [4.934, 1.669, 12.869], [2.749, 7.837, 8.113], [1.814, 3.294, 6.032], [8.092, 7.934, 9.394], [2.664, 0.846, 12.142], [1.34, 10.131, 16.417], [6.503, 4.828, 12.682], [2.602, 5.826, 12.038], [6.019, 4.172, 6.421], [0.948, 5.666, 8.371], [7.85, 9.529, 9.65], [6.606, 10.104, 8.778], [9.992, 1.498, 7.52], [8.448, 6.085, 16.76], [1.41, 1.772, 5.622], [3.885, 3.939, 9.947], [2.364, 9.515, 6.147], [7.235, 5.285, 6.276], [1.81, 4.941, 13.113], [3.169, 2.643, 10.596], [0.418, 7.828, 9.515], [9.345, 4.165, 10.987], [6.603, 4.486, 11.102], [4.112, 3.984, 8.338], [5.928, 7.349, 8.286], [10.37, 1.303, 5.938], [6.615, 5.816, 10.187], [10.02, 3.686, 12.33], [1.483, 3.366, 7.63], [7.48, 9.829, 11.216], [5.279, 8.708, 10.538], [7.866, 3.536, 10.789], [3.11, 5.198, 10.605], [8.346, 4.826, 5.159], [6.162, 7.946, 17.289], [2.901, 5.677, 21.876], [9.9, 0.426, 21.873], [9.185, 4.504, 18.779], [6.4, 8.205, 21.686], [2.636, 7.728, 14.996], [2.668, 2.092, 17.82], [2.878, 8.386, 19.565], [10.031, 0.668, 18.25], [1.22, 1.625, 19.918], [4.614, 7.034, 20.09], [9.901, 4.203, 23.262], [0.136, 8.99, 14.527], [8.149, 2.91, 23.634], [6.921, 6.728, 19.174], [1.15, 1.54, 22.156], [9.358, 7.375, 19.099], [4.65, 8.162, 23.642], [2.901, 4.202, 23.259], [5.792, 6.744, 14.788], [4.652, 1.539, 22.156], [1.139, 4.179, 19.481], [1.094, 9.462, 19.397], [7.598, 9.473, 19.865], [2.899, 2.951, 21.673], [6.342, 0.732, 19.64], [4.008, 4.41, 18.576], [1.154, 5.35, 23.693], [2.9, 0.424, 21.87], [8.15, 6.795, 22.173], [1.15, 2.909, 23.627], [6.317, 0.336, 17.679], [0.219, 5.896, 18.777], [8.151, 10.606, 23.69], [9.901, 5.679, 21.881], [5.127, 6.187, 18.201], [9.899, 9.459, 23.269], [8.218, 0.571, 16.826], [9.434, 6.216, 13.522], [4.65, 2.908, 23.628], [9.893, 2.955, 21.675], [8.778, 4.166, 16.609], [4.651, 5.349, 23.692], [9.58, 9.337, 19.388], [9.891, 8.206, 21.687], [8.148, 8.163, 23.648], [3.109, 10.038, 18.257], [6.399, 2.953, 21.674], [7.03, 0.468, 15.057], [8.15, 1.542, 22.159], [4.013, 3.458, 16.576], [4.653, 6.791, 22.17], [6.402, 4.202, 23.261], [8.165, 1.61, 20.056], [5.543, 4.891, 16.679], [1.486, 2.034, 15.09], [4.803, 9.443, 17.358], [2.9, 9.458, 23.265], [6.402, 5.678, 21.878], [1.152, 10.605, 23.687], [9.864, 2.64, 19.227], [4.649, 10.604, 23.688], [1.148, 8.163, 23.64], [8.152, 5.351, 23.694], [4.429, 7.835, 14.049], [2.827, 3.082, 19.549], [6.401, 9.457, 23.268], [4.656, 1.732, 20.035], [1.151, 6.792, 22.17], [6.401, 0.424, 21.873], [2.898, 8.202, 21.685], [1.454, 6.904, 19.996], [6.253, 8.206, 19.933], [7.945, 7.431, 17.748], [1.172, 8.29, 15.908], [5.075, 9.465, 19.556], [0.118, 3.105, 17.222], [9.442, 1.083, 15.296], [3.669, 7.591, 17.796], [2.3, 4.319, 16.197], [0.735, 6.916, 17.091], [6.059, 4.862, 14.543], [0.232, 0.74, 12.766], [9.094, 5.801, 11.019], [1.568, 0.502, 18.334], [5.519, 9.307, 13.067], [0.085, 4.861, 13.464], [5.336, 0.628, 14.449], [4.49, 3.955, 14.592], [4.459, 9.603, 15.324], [8.719, 9.117, 17.43], [8.156, 2.414, 17.548], [7.475, 3.812, 15.144], [0.457, 0.481, 14.616], [-0.119, 4.224, 15.117], [4.673, 1.669, 15.811]]}, "run_times": ["melt and quench of 2 cells with the learned potential PET-MAD, 64 runs (168 atoms): 2,241 to 5,120 s each on 4 vCPUs (AMD EPYC, Intel Xeon).", "r²SCAN relaxation, 128 runs (168 atoms): 85 to 1,260 s each on 16 vCPUs (AMD EPYC, Intel Xeon).", "HSE06 single point, 3 runs (168 atoms): 426 to 1,190 s each on 16 vCPUs (AMD EPYC, Intel Xeon)."]}